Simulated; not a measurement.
{"formula": "V2O5", "space_group": "Pmmn", "property": "point defect", "of": {"defect": "C on O's site", "site": ["O", "2a", 0.25, 0.25, 0.0065]}, "method": {"name": "DD-RSH-CAM supercell at one k-point, with the atoms held where r²SCAN+rVV10 left them after a search in PBEsol, and corrected for its size", "program": "VASP 6.6.1, with our DFT code for the band gap and the permittivities, and pydefect 0.10.1 for the correction", "known_error": "Four deep acceptors' levels were 0.4 to 1.2 eV deeper than measured."}, "notes": ["Charges from +4 to −2 were calculated, in a supercell of 112 atoms whose images lie 11.0 Å apart. There, at one mean-value k-point, away from Γ, VASP relaxed 20 defect structures with PBEsol, and then, with r²SCAN+rVV10, the best at each charge that the defect held. A relaxation stops, often at its first step in the second functional, once it is predicted to gain under 4 meV more in the first or 8 meV in the second, and that gain is counted. One that runs out of steps may have up to 50 meV left. The size correction (after Kumagai and Oba) uses a static permittivity of 5 to 27 by axis. Of three sites it is on the one that is lowest at a charge of −2, by 0.07 and 0.87 eV in PBEsol. Its other charges were started only there, and on another site its levels may differ.", "The remaining notes are on the crystal's structure and ground state.", "A real form can lie above another if it is made at high pressure or temperature. DFT can also misrank two forms, as r²SCAN puts rutile above anatase, and hcp Co above bcc.", "In our tests on thirteen oxides of pentavalent V, the gap in r²SCAN was from 13% narrower than the measured one to 30% wider, and more often wider."], "caution": "Some of these results are doubtful; see the notes after them.", "values": {"host_band_gap_eV": 4.48, "stable_charges": [4, 3, 1, 0], "further_charges_may_be_stable": true, "transition_levels": [{"charges": "+4/+3", "above_valence_band_eV": 1.37, "below_conduction_band_eV": 3.11}, {"charges": "+3/+1", "above_valence_band_eV": 3.81, "below_conduction_band_eV": 0.67}, {"charges": "+1/0", "above_valence_band_eV": null, "below_conduction_band_eV": null}]}, "structure": {"origin_choice": 2, "cell": {"a": 3.535, "b": 11.563, "c": 4.222}, "sites": [["V", "4e", 0.25, 0.1018, 0.1119], ["O", "2a", 0.25, 0.25, 0.0065], ["O", "4e", 0.25, 0.1032, 0.4852], ["O", "4e", 0.25, 0.5687, 0.9962]], "relaxed_in": "r²SCAN+rVV10", "starting_structure": "a measured one from the Crystallography Open Database"}, "ground_state": {"method": "r²SCAN+rVV10", "program": "our DFT code", "energy_above_hull_meV_per_atom": 13, "magnetic_order": "none"}, "notes_on_the_results": {"notes": ["VASP then ran DD-RSH-CAM on seven of the defect's structures and on the perfect cell, with the atoms held. Those are the states that were stable in r²SCAN or might become so, and the hybrid hasn't tested any other charge. The valence-band top is the perfect cell's highest level, moved by r²SCAN's step from its k-point to the true top, and the gap of 4.5 eV is DD-RSH-CAM's by our DFT code. DD-RSH-CAM's share of exact exchange falls from 100% at short range to 19% at long range, which is the inverse of the crystal's electronic permittivity, and is half way between at 0.4 Å. Where a band edge is made of d levels whose shell isn't full, DD-RSH-CAM's gap can be far too wide: by 1 to 3 eV in the monoxides from MnO to NiO (Liu et al., 2020, J. Phys.: Condens. Matter 32, 015502). In our tests it is 0.7 eV too wide in TiO₂, whose shell is empty, and in LiCoO₂, whose cobalt has no moment, it is 6.5 eV where HSE06 gives 4.2.", "As the Fermi level rises through the gap, the defect's charge goes from +4 to +3, then +1, then 0. (+4/+3) lies 1.37 eV above the valence-band top and 3.11 eV below the conduction-band bottom. (+3/+1) lies 3.81 eV above the valence-band top and 0.67 eV below the conduction-band bottom. It takes more than one electron at once (negative U), and there the charge +2 lies 0.31 eV higher. (+1/0) isn't settled: at a charge of 0, a further electron may well be held like the one before it, but this method can't show by how much. It isn't known whether the defect can turn negative.", "Counting from the valence-band top, the study from r²SCAN+rVV10's energies, in HSE06's gap of 3.3 eV, has (+4/+3) at 1.65 eV; (+3/+2) not settled; (+2/+1) not settled; (+1/0) not settled. That puts (+4/+3) 1.61 eV below HSE06's conduction-band bottom. Not all of that study's levels are settled.", "At a charge of +1, with one unpaired electron and 70% of the atoms' spin on two V, it has 1 O at 1.22 Å, where O had 2 V at 1.77 Å (of which 2 V are now 2.08 Å away), and lies 0.3 Å off the site, and one O atom has moved 1.3 Å towards the defect's site. At a charge of +3, with one unpaired electron and 77% of the atoms' spin on two V and one O, it has 2 O at 1.23 to 1.28 Å, where O had 2 V at 1.77 Å (of which 2 V are now 2.00 to 3.35 Å away), and lies 2.0 Å off the site, and one O atom has moved 2.1 Å towards the defect's site. At a charge of +4, it has 2 O at 1.26 Å, where O had 2 V at 1.77 Å (of which 2 V are now 2.02 to 3.40 Å away), and lies 2.0 Å off the site, and one O atom has moved 2.1 Å towards the defect's site.", "At a charge of +2, DD-RSH-CAM leaves a force of 5.0 eV/Å, net of any in the perfect cell, on an atom of a localised state that misses being stable by 0.31 eV, so that state might gain up to some tenths of an eV by relaxing.", "These further numbers aren't settled. By DD-RSH-CAM's own states, at +4, +3, +2, +1 and 0, (+1/0) lies 2.22 eV inside the conduction band. A level so far inside a band says little of the defect, since one of its two states is then far from the lowest at its charge.", "No charge more positive than +4 was calculated, though it may reach one, so a level may be missing. At a charge of +3 and +4 it has moved so far that it is really an interstitial beside a vacancy. Only the nearest neighbours are listed, so longer bonds may be left out.", "The remaining notes are on the crystal's structure and ground state.", "The crystal's relaxation began in space group Pmn2_1 with 14 atoms in the primitive cell, and ended within 0.03 Å of the higher symmetry of space group Pmmn.", "The crystal lies 13 meV per atom above another structure of this formula, one from our own calculations in space group P4/n."]}, "run_times": {"this_property": ["Our DFT code, r²SCAN DFPT permittivity and Born charges with their ground state (14 atoms, 100 k-points, further k-points of its own for the field's response): 11 s on 16 vCPUs (AMD EPYC).", "Our DFT code, RPA@r²SCAN dielectric matrix at one q-point with its ground state (14 atoms, 4 k-points, 720 empty bands, 150 eV screening cutoff): 14 s on 16 vCPUs (AMD EPYC).", "Our DFT code, DD-RSH-CAM single point (14 atoms, 64 k-points): 45 s on 16 vCPUs (AMD EPYC).", "Our DFT code, DD-RSH-CAM's screened stand-in single point with band energies (14 atoms, 64 k-points, bands at 3 k-points): 68 s on 16 vCPUs (AMD EPYC).", "Our DFT code, r²SCAN single point, 2 runs (14 atoms): 6 s (48 k-points) and 9 s (224 k-points) on 4 vCPUs (AMD EPYC).", "Our DFT code, r²SCAN single point with band energies (14 atoms, 48 k-points, bands at 97 k-points): 7 s on 16 vCPUs (AMD EPYC).", "Our DFT code, r²SCAN single point with band energies, 3 runs (14 atoms): from 8 s (48 k-points, bands at 31 k-points) to 9 s (120 k-points, bands at 4 k-points) on 4 vCPUs (AMD EPYC), summing to 25 s.", "Our DFT code, HSE06 single point with band energies (14 atoms, 64 k-points, bands at 3 k-points): 49 s on 16 vCPUs (AMD EPYC).", "Our DFT code, r²SCAN DFPT Γ-point phonons, permittivity and Born charges with their ground state (14 atoms, 100 k-points, further k-points of its own for the field's response): 31 s on 16 vCPUs (AMD EPYC).", "pydefect, finite-size charge corrections, 31 runs: 2 to 8 s each on 4 vCPUs, summing to 1.8 min.", "Its runs, timed or not, include those on the perfect crystal, and the semilocal search for the defect's structures."]}}